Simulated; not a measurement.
{"formula": "La2Y3Ir2", "space_group": "C2/m", "property": "Mössbauer parameters", "of": {"nucleus": "193Ir"}, "method": {"name": "r²SCAN", "program": "dft", "known_error": "These runs use the DFT code's usual PAW data, as the ground state did."}, "notes": ["The hyperfine field rests on the calculated magnetic order, leaves out its orbital and dipolar parts, which can be as large, and isn't given as a value. It has hardly been tested at this nucleus, and may be several times off.", "Spin–orbit coupling is left out, which can move the gradients at and beside Ir. In our tests it moved some heavy elements' by next to nothing, and Bi's in Bi₂Se₃ by over half.", "The gradients are those of the magnetic state, whose order, uneven filling of the orbitals or slight distortion can give a site a gradient or an asymmetry that the structure's symmetry forbids."], "caution": "The crystal's structure or ground state is in some doubt; see the notes after the results.", "structure": {"cell": {"a": 12.535, "b": 3.842, "c": 9.253, "beta": 116.53}, "sites": [["La", "4i", 0.3273, 0, 0.1979], ["Y", "2a", 0, 0, 0], ["Y", "4i", 0.1205, 0, 0.4219], ["Ir", "4i", 0.3223, 0, 0.7557]], "relaxed_in": "r²SCAN", "starting_structure": "a calculated one from the Alexandria database"}, "values": {"sites": {"Ir": {"isomer_shift_mm_per_s": 2.75, "quadrupole_splitting_mm_per_s": -4.02, "Vzz_1e21_V_per_m2": -23.7, "asymmetry": 0.8, "Vzz_axis": "towards a neighbouring Y", "contact_hyperfine_field_T": null}}}, "ground_state": {"method": "r²SCAN", "program": "dft", "energy_above_hull_meV_per_atom": 29, "magnetic_order": "ferromagnetic", "kind_of_order_is_decided_in_this_method": false}, "notes_on_the_results": {"notes": ["The parameters are for atoms at rest. Velocities are for the γ ray of 73 keV. The splitting has the sign of eQVzz, for the ground level's tabulated quadrupole moment Q of +751 mb (Stone, IAEA, INDC(NDS)-0833, 2021).", "At Ir the calculation gives a contact hyperfine field of +2.3 T, counted as positive along the crystal's net spin moment.", "By Löwdin's projections in the DFT code, Ir's d orbitals hold 8.13 electrons, and dxy + dx²−y² − (dxz + dyz)/2 − dz² is −0.01, with z along the axis of Vzz. These counts move charge from anions to cations, so they compare only between sites with like neighbours, and to about 0.03 electron. A positive imbalance makes Vzz more positive, but uneven p orbitals, which aren't counted, often outweigh it.", "The isomer shift is against Ir metal, from the density at the nucleus by a straight line that is fitted to the measured shifts of 7 sites. So few sites make the known error itself unsure, and five of them are complex ions, which we calculated in salts of our own choice.", "The remaining notes are on the crystal's structure and ground state.", "The magnetic order is undecided, since a rougher run with opposed spins, which are slight within the atomic spheres, ended near or below parallel spins and wasn't followed up. DFT often gives a metal weak moments that the real one lacks, so this one's may not be real.", "We don't give the band gap with spin–orbit coupling, which is in doubt."]}, "run_times": {"this_property": ["r²SCAN single point with electric field gradients (7 atoms, 2,100 k-points, spin-polarised): 9.0 min on 16 vCPUs (Intel Xeon).", "r²SCAN single point with electric field gradients on a coarser k-mesh as a check (7 atoms, 960 k-points, spin-polarised): 4.0 min on 16 vCPUs (Intel Xeon).", "r²SCAN single point (7 atoms, 432 k-points, spin-polarised): 68 s on 16 vCPUs (AMD EPYC).", "Together these used 3.8 vCPU-hours."]}}